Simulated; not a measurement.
{"formula": "K3Na3Nb8O15(PO4)5", "space_group": "R32", "property": "orbital make-up of the electronic states", "method": {"name": "r²SCAN, with Löwdin's projections of the states", "program": "our DFT code", "known_error": "In our tests on 61 crystals, our DFT code and VASP agreed within 0.05 eV on a centre and 1 point on a share nine times in ten, but another choice of orbitals often changes a share by 10 to 60% of itself, and typically moves a centre by 0.1 eV, or by 0.3 for an early metal's d and 0.7 for a metal's p."}, "notes": ["Our DFT code projects the states on free atoms' orbitals, made orthogonal by Löwdin's method, and our own script averages over energy, so counts and shares are approximate.", "A shell's centre is the mean energy of the middle 80% of its filled states, over all its element's atoms, and its marks are the means around their 10% and 90% points. Its count includes its share of the bonds, so a formally empty shell has one too.", "What a shell has below the lowest energy that is counted, as in the 2s bands of N, O and F, is left out, so its count can be short.", "Energies are from the valence-band top, and states are counted down to −12 eV, or −17 for K 3p. A shell may have gaps between its marks, so its centre is a mean and needn't be a level. Weight in a distant band can pull a mark far out, and the centre too.", "The shares of the highest filled and the lowest empty state are means over any states that are degenerate with them. Those within 0.3 eV can differ, since a flatter band nearby can outweigh that state.", "The rest of the states lies in shells that aren't named, such as most elements' outer s, or in no orbital, as between the atoms. Most metals' empty p shells aren't projected on, so their neighbours' counts and shares take in part of that weight.", "The remaining notes are on the crystal's structure and ground state.", "r²SCAN can choose the wrong magnetic order, or give one to a crystal that really has none."], "caution": "The crystal's structure or ground state is in some doubt; see the notes after the results.", "structure": {"cell": {"a": 9.008, "c": 30.384}, "sites": [["K", "9d", 0.5894, 0, 0], ["Na", "9e", 0.7851, 0, 0.5], ["Nb", "6c", 0, 0, 0.2345], ["Nb", "18f", 0.0058, 0.24, 0.0633], ["P", "6c", 0, 0, 0.4073], ["P", "9e", 0.4435, 0, 0.5], ["O", "6c", 0, 0, 0.4566], ["O", "9d", 0.2357, 0, 0], ["O", "18f", 0.0035, 0.1815, 0.2663], ["O", "18f", 0.0104, 0.8287, 0.9316], ["O", "18f", 0.0313, 0.2852, 0.1313], ["O", "18f", 0.0546, 0.856, 0.8117], ["O", "18f", 0.0495, 0.1773, 0.6122]], "relaxed_in": "r²SCAN", "starting_structure": "a measured one from the Crystallography Open Database"}, "values": {"filled_shells": {"K 3p": {"electrons_per_atom": 6.0, "centre_eV": -14.11, "lower_mark_eV": -14.1, "upper_mark_eV": -14.1}, "Nb 4d": {"electrons_per_atom": 2.5, "centre_eV": -6.52, "lower_mark_eV": -8.8, "upper_mark_eV": -3.8}, "P 3p": {"electrons_per_atom": 1.0, "centre_eV": -7.92, "lower_mark_eV": -9.0, "upper_mark_eV": -5.3}, "O 2p": {"electrons_per_atom": 4.9, "centre_eV": -5.42, "lower_mark_eV": -8.5, "upper_mark_eV": -3.5}}, "shares_within_0.3_eV_of_the_valence_band_top_percent": {"Nb 4d": 86, "O 2p": 11, "P 3p": 1, "the rest": 2}, "shares_within_0.3_eV_of_the_conduction_band_bottom_percent": {"Nb 4d": 86, "O 2p": 11, "P 3p": 1, "the rest": 2}, "shares_of_the_highest_filled_state_percent": {"Nb 4d": 85, "O 2p": 13, "the rest": 2}, "shares_of_the_lowest_empty_state_percent": {"Nb 4d": 86, "O 2p": 11, "P 3p": 1, "the rest": 3}, "other_spins_edge_below_the_valence_band_top_eV": 3.17, "other_spins_edge_above_the_conduction_band_bottom_eV": 0.1, "top_and_bottom_have_opposite_spins": false}, "ground_state": {"method": "r²SCAN", "program": "our DFT code", "energy_above_hull_meV_per_atom": 0, "magnetic_order": "ferromagnetic", "kind_of_order_is_decided_in_this_method": false}, "notes_on_the_results": {"notes": ["The highest energy at which K 3p holds most of the states is −14.04 eV, and the next band begins 3.10 eV above that.", "The remaining notes are on the crystal's structure and ground state.", "The magnetic order is undecided, since no order with opposed spins was tried.", "In r²SCAN, a gap as narrow as this crystal's is often half the real one, or less."]}, "run_times": {"this_property": ["Our DFT code, r²SCAN single point with density of states (54 atoms, 4×4×4 k-mesh, 8×8×8 k-mesh for the density of states, spin-polarised): 10 min on 16 vCPUs (AMD EPYC)."]}}